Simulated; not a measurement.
{"formula": "CaMgAu5", "space_group": "I-4m2", "property": "relaxed structure and formation energy", "method": {"name": "r²SCAN", "program": "dft", "known_error": "On alloys and other crystals with few anions or none in our tests, it missed measured formation enthalpies by 0.05 eV per atom and volumes by 1.5% on average. Its competing phases and elements may have used any of our builds. Put on one zero, their energies agreed within 0.13 meV per atom in nine of ten, but about one magnetic run in fifty ended in another state."}, "notes": ["A learned potential took the relaxation's first steps, and DFT finished it. No distortion of lower symmetry was looked for, except any that an order of spins or orbitals brings, so the crystal may be unstable against one.", "The values with spin–orbit coupling rest on a further run, with no atom moved. All the others leave it out.", "The hull is built from a list of measured and predicted phases of these elements, in the same method. Most of those were relaxed by a learned potential and then loosely by DFT, which in a few left the potential's cell as it was.", "In our tests the cohesive energies of 22 transition metals missed by 0.4 eV per atom on average, and a compound carries its elements' errors in proportion.", "The states at the Fermi level are averaged over about 0.1 eV.", "A label such as Au1 counts that element's sites, in the structure's order.", "The formation energy is relative to fcc Ca, hcp Mg and fcc Au.", "Our list of phases has no other structure of this formula, so none was compared."], "values": {"formation_energy_eV_per_atom": -0.572, "energy_above_hull_meV_per_atom": 0, "cohesive_energy_eV_per_atom": 3.56, "band_gap_eV": 0.0, "states_at_fermi_level_per_eV_per_atom": 0.32, "unenhanced_sommerfeld_coefficient_mJ_per_K2_per_mol_of_atoms": 0.75, "density_g_per_cm3": 12.83, "volume_Å3_per_atom": 19.41, "magnetic_order": "none", "formation_energy_with_spin_orbit_eV_per_atom": -0.578, "band_gap_with_spin_orbit_eV": 0.0, "states_at_fermi_level_with_spin_orbit_per_eV_per_atom": 0.32, "dimensions_of_bonding": 3, "is_polar": false, "nearest_neighbours_Å": {"Mg–Au": 2.68, "Au–Au": 2.82, "Ca–Au": 3.04}, "neighbours": {"Ca": "12 Au (4 at 3.04 and 8 at 3.34 Å)", "Mg": "10 Au (2 at 2.68 and 8 at 2.90 Å)", "Au1": "2 Mg at 2.68 Å and 8 Au at 2.90 Å", "Au2": "6 Au (2 at 2.82, 2 at 2.88 and 2 at 2.90 Å), 2 Mg at 2.90 Å and 3 Ca (1 at 3.04 and 2 at 3.34 Å)"}, "shortest_distances_of_other_pairs_Å": {"Ca–Mg": 3.8}, "lowest_mixture_of_other_formulas": [{"formula": "Ca2Mg3Au9", "space_group": "C222", "share_of_atoms": 0.429, "formation_energy_eV_per_atom": -0.629, "structure_is_by_analogy": true}, {"formula": "Ca2Au7", "space_group": "Cmcm", "share_of_atoms": 0.367, "formation_energy_eV_per_atom": -0.571, "structure_is_by_analogy": true}, {"formula": "MgAu3", "space_group": "Cmcm", "share_of_atoms": 0.204, "formation_energy_eV_per_atom": -0.408, "structure_is_from": "the Materials Project"}], "energy_above_that_mixture_meV_per_atom": -10}, "structure": {"cell": {"a": 7.115, "c": 5.367}, "sites": [["Ca", "2a", 0, 0, 0], ["Mg", "2c", 0, 0.5, 0.25], ["Au", "2d", 0, 0.5, 0.75], ["Au", "8g", 0.3021, 0.3021, 0]], "relaxed_in": "r²SCAN", "before_relaxation": {"source": "a calculated one, made by putting other elements into a structure from the Materials Project or the Crystallography Open Database and relaxing it with the learned potential PET-OMat", "space_group": "I-4m2", "cell": {"a": 7.175, "c": 5.413}, "sites": [["Ca", "2a", 0, 0, 0], ["Mg", "2c", 0, 0.5, 0.25], ["Au", "2d", 0, 0.5, 0.75], ["Au", "8g", 0.3021, 0.3021, 0]]}}, "notes_on_the_results": {"notes": ["The relaxed crystal is itself among the listed phases, one from our own calculations.", "No lower state came from starting with parallel spins."]}, "run_times": {"relaxation_and_ground_state": ["r²SCAN single point, 5 runs (7 atoms): from 10 s (256 k-points, light settings) to 20 s (9×9×9 k-mesh) on 4 vCPUs (Intel Xeon), summing to 71 s.", "r²SCAN relaxation (7 atoms, 7×7×7 k-mesh, 7 steps): 22 s on 4 vCPUs (Intel Xeon).", "r²SCAN single point with band energies (7 atoms, 320 k-points, bands at 150 k-points): 37 s on 4 vCPUs (Intel Xeon).", "r²SCAN single point with density of states (7 atoms, 6×6×6 k-mesh, 12×12×12 k-mesh for the density of states): 26 s on 4 vCPUs (Intel Xeon).", "r²SCAN+SOC single point with density of states (7 atoms, 6×6×6 k-mesh, 12×12×12 k-mesh for the density of states): 1.8 min on 4 vCPUs (Intel Xeon Platinum 8488C).", "Together these used 18 vCPU-minutes."]}}